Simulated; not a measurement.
{"formula": "BaMoF5", "space_group": "P2_12_12_1", "property": "band gap", "method": {"name": "HSE06, without phonons or spin–orbit coupling", "program": "dft", "known_error": "In our one test on a magnet of a 4d or 5d metal HSE06's gap was about 2 eV wider than the measured one, and in 44 magnetic insulators of 3d metals it missed by 0.7 eV on average."}, "notes": ["The least direct gap is taken within one spin.", "HSE06's band edges were sought on its k-mesh, at points where the ground state's bands lie at or near their edges, and where its own levels pointed to a narrower gap. So a place that symmetry doesn't fix is usually taken from those bands, and is only rough.", "Excitations within a partly filled d shell can absorb light far below this gap.", "An atomic sphere holds only a third to three quarters of a 4d or 5d ion's spin.", "Coordinates of k are in the reciprocal axes of the conventional cell.", "The remaining notes are on the crystal's structure and ground state.", "The gap in r²SCAN+U may be too narrow, but a U on Mo or W can also open a gap in a crystal that is really a metal.", "r²SCAN+U can choose the wrong magnetic order, or give one to a crystal that really has none."], "caution": "The crystal's structure or ground state is in some doubt; see the notes after the results.", "structure": {"cell": {"a": 4.803, "b": 6.114, "c": 14.131}, "sites": [["Ba", "4a", 0.3481, 0.1476, 0.1608], ["Mo", "4a", 0.0323, 0.1299, 0.411], ["F", "4a", 0.1415, 0.8829, 0.0094], ["F", "4a", -0.1271, 0.8825, 0.4907], ["F", "4a", 0.3167, 0.6312, 0.1705], ["F", "4a", 0.3113, 0.1094, 0.825], ["F", "4a", 0.3088, 0.6203, 0.8287]], "relaxed_in": "r²SCAN+U (U = 2.7 eV on Mo)", "starting_structure": "a guess, made by putting other elements into another crystal's structure, and relaxing or resizing it with learned potentials"}, "values": {"band_gap_eV": 4.02, "gap_type": "between opposite spins", "valence_top_at": "near k = (0, 0.27, 0)", "conduction_bottom_at": "Γ", "least_direct_gap_eV": 4.48, "least_direct_gap_at": "Γ", "sizes_of_the_largest_moments_within_atomic_spheres_μB": {"Mo": 1.7}}, "ground_state": {"method": "r²SCAN+U", "program": "dft", "energy_above_hull_meV_per_atom": 0, "band_gap_eV": 4.43, "magnetic_order": "ferromagnetic", "kind_of_order_is_decided_in_this_method": false}, "notes_on_the_results": {"notes": ["The valence top is in the majority spin, and the conduction bottom in the other.", "At their nearest, the two edges' k-points lie 0.27 Å⁻¹ apart.", "The remaining notes are on the crystal's structure and ground state.", "The crystal's relaxation moved far from the starting structure.", "The magnetic order is undecided, since the lowest states are too close to rank with confidence.", "The gap depends on the order: in r²SCAN+U and on the same k-points, another state, with opposed spins and no net moment, has a gap that is 0.22 eV wider."]}, "run_times": {"this_property": ["HSE06 single point with band energies (28 atoms, 18 k-points, bands at 7 k-points, spin-polarised): 97 s on 16 vCPUs (Intel Xeon).", "PBEsol+U single point (28 atoms, 9 k-points, spin-polarised): 28 s on 4 vCPUs (Intel Xeon).", "HSE06 single point (28 atoms, 18 k-points, spin-polarised): 84 s on 16 vCPUs (Intel Xeon).", "Together these used 50 vCPU-minutes."]}}